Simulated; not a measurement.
{"formula": "SrPt3Ge", "space_group": "P4/nmm", "property": "optical response and colour of a metal", "method": {"name": "r²SCAN", "program": "dft", "known_error": "In our tests on 21 metals, its reflectance near 633 nm missed the measured one by 4 percentage points in the median, but by 19 to 28 in copper, TiN and AuAl₂, and in an earlier test by 38 in VN."}, "notes": ["The spectrum is that of independent particles, without local fields or spin–orbit coupling. The free electrons' damping isn't calculated, but taken as 0.1 eV. The transitions between bands are smeared by 0.1 eV, and their lifetimes, which would smooth peaks and dips, are left out.", "A reflectance is a flat surface's at normal incidence, and the colour is that of its mirror reflection in daylight. They and ε are means over polarisations. The film is free-standing and has that mean ε, and the sunlight is AM1.5G. The sphere is far smaller than the wavelength, and a value for a range is a mean over photon energy.", "The lowest plasmon is taken as the first energy at which ε₁ rises through zero with an ε₂ under 2, or under 5 if that zero is sharp. The strongest peak of energy loss can lie far higher. Over 8 eV ε₁ often grazes zero, so the plasmon can be many eV wide, and another zero could have counted. Its energy hasn't been tested against measurement."], "structure": {"origin_choice": 2, "cell": {"a": 5.889, "c": 5.569}, "sites": [["Sr", "2a", 0.75, 0.25, 0], ["Pt", "2c", 0.25, 0.25, 0.1668], ["Pt", "4e", 0, 0, 0.5], ["Ge", "2c", 0.25, 0.25, 0.7452]], "relaxed_in": "r²SCAN", "starting_structure": "a calculated one, made by putting other elements into a structure from the Materials Project or the Crystallography Open Database and relaxing it with the learned potential PET-OMat"}, "values": {"unscreened_plasma_energy_of_free_electrons_eV": 3.17, "least_unscreened_plasma_energy_over_polarisations_eV": 2.74, "polarisation_of_plasmon_and_onset": "along c", "lowest_plasmon_eV": 13.04, "interband_onset_eV": null, "reflectance_percent": {"450 nm": 56, "550 nm": 62, "633 nm": 62, "650 nm": 62}, "permittivity_at_633_nm": {"ε1": -4.4, "ε2": 27}, "interband_ε2": {"0.5 eV": 40, "0.75 eV": 41, "1 eV": 37, "1.25 eV": 30, "1.5 eV": 32, "2 eV": 26, "3 eV": 10, "5 eV": 5.0}, "plasmonic_quality_−ε1/ε2_at_633_nm": 0.16, "colour_CIELAB": {"L*": 83, "a*": -1, "b*": 4, "C*": 5}, "sunlight_absorbed_by_an_opaque_piece_percent": 40, "daylight_through_a_10_nm_film_percent": 20, "width_of_hyperbolic_range_eV": 0.0, "absorption_of_a_small_sphere_in_water_um2_per_um3": {"400 to 700 nm": 17, "700 to 1350 nm": 3.9}, "mean_interband_ε2_from_800_to_2500_nm": 36}, "ground_state": {"method": "r²SCAN", "program": "dft", "energy_above_hull_meV_per_atom": 42, "magnetic_order": "none"}, "notes_on_the_results": {"notes": ["The free electrons' plasma energy is 3.17 eV (2.7 across c and 3.9 along c). The plasmon is given for light polarised along c, where the crystal conducts best. That polarisation's ε₁ first rises through zero at 0.71 eV, but with an ε₂ of 58 that is too damped to count as a plasmon. The lowest zero that is sharp, or has little loss, is the plasmon at 13.04 eV.", "For light polarised along c, the ε₂ of the transitions between bands is already over 1 at 0.3 eV, the lowest energy that is looked at, so no onset is given. A clear window, in which it stays under 1 just above the plasmon, is looked for only where the plasmon lies under 5 eV.", "At 633 nm, depending on the polarisation, it reflects 61% across c and 64% along c, a contrast of 2 points by the unrounded values.", "The absorption of a small sphere of it in water has no strong, clear peak between 0.5 and 5 eV, but rises to 83 μm² per μm³ by 5 eV. The sphere's plasmon needs ε₁ near −3.5 and a small ε₂.", "From 0.85 eV to 1.87 eV, ε₁ is negative for one polarisation and positive for another, and that is the widest of several such stretches. But to count as hyperbolic it has to be larger in size than ε₂ in both, and no such range is 0.05 eV wide. Within that stretch it comes nearest at 1.36 eV, where ε is 15 + 29i across c and −6.9 + 33i along c.", "The remaining notes are on the crystal's structure and ground state.", "The crystal lies 42 meV per atom above another structure of this formula, one built by analogy with a form of SrPt₃P, in space group Cmcm."]}, "run_times": {"this_property": ["r²SCAN single point with independent-particle optics (10 atoms, 320 k-points, 80-point k-mesh for the optics, 177 bands, k·p interpolation between the k-points): 1.9 min on 4 vCPUs (Intel Xeon)."]}}